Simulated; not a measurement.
{"formula": "YSc3O6", "space_group": "Ia-3", "property": "barrier to an ion's migration", "of": {"ion": "Y", "charge": 3, "mechanism": "vacancy", "path": "the easiest"}, "method": {"name": "a search for hops in the learned potential PET-MAD, which gave no path to be calculated in r²SCAN", "program": "UPET 0.3.1 and ASE 3.30", "known_error": "Ions with a charge of over 2, whose supercells err more, weren't tested against measurements, but plain r²SCAN missed 15 measured barriers of other vacancies by 0.12 eV on average."}, "notes": ["The search ran in the learned potential PET-MAD, in a supercell of 80 atoms that repeats every 10.0 Å, with the crystal's lattice held. The potential has no notion of charge.", "Every barrier, place, length and energy here, but the perfect crystal's, comes from structures that the learned potential relaxed and DFT didn't.", "Within one search, any second potential only recalculates the energies, with no atom moved, and its figures aren't given here.", "The remaining notes are on the crystal's structure and ground state.", "The gap in r²SCAN is typically 20 to 30% too narrow, by our tests."], "structure": {"cell": {"a": 10.032}, "sites": [["Y", "8a", 0, 0, 0], ["Sc", "24d", 0.2804, 0, 0.25], ["O", "48e", 0.1022, 0.1484, 0.6318]], "relaxed_in": "r²SCAN", "starting_structure": "an ordered model of a disordered alloy, made by putting other elements into a structure from the Materials Project or the Crystallography Open Database and relaxing it with the learned potential PET-OMat"}, "values": {"barrier_eV": null}, "ground_state": {"method": "r²SCAN", "program": "dft", "energy_above_hull_meV_per_atom": 33, "magnetic_order": "none"}, "notes_on_the_results": {"notes": ["No barrier is given, since the search in the learned potential found no path through the crystal among the hops of up to 7.5 Å that it screened. It dropped 2 of those, for lying over about 5 eV halfway or for sliding to another resting place. Longer hops weren't tried."]}, "run_times": {"this_property": ["The learned potential PET-MAD, relaxations and nudged elastic bands for a vacancy's hops (79 atoms, minima and saddles relaxed again with 319 atoms): 3.5 min on 16 vCPUs (AMD EPYC)."]}}